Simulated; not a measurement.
{"formula": "Ca3Cu2Sn3", "space_group": "C2/m", "property": "optical response and colour of a metal", "method": {"name": "r²SCAN", "program": "dft", "known_error": "In our tests on 21 metals, its reflectance near 633 nm missed the measured one by 4 percentage points in the median, but by 19 to 28 in copper, TiN and AuAl₂, and in an earlier test by 38 in VN."}, "notes": ["The spectrum is that of independent particles, without local fields or spin–orbit coupling. The free electrons' damping isn't calculated, but taken as 0.1 eV. The transitions between bands are smeared by 0.1 eV, and their lifetimes, which would smooth peaks and dips, are left out.", "A reflectance is a flat surface's at normal incidence, and the colour is that of its mirror reflection in daylight. They and ε are means over polarisations. The film is free-standing and has that mean ε, and the sunlight is AM1.5G. The sphere is far smaller than the wavelength, and a value for a range is a mean over photon energy.", "r²SCAN puts the filled d bands of Cu too high, so any transitions from them begin too low, in a true metal by some tenths of an eV.", "The lowest plasmon is taken as the first energy at which ε₁ rises through zero with an ε₂ under 2, or under 5 if that zero is sharp. The strongest peak of energy loss can lie far higher. Over 8 eV ε₁ often grazes zero, so the plasmon can be many eV wide, and another zero could have counted. Its energy hasn't been tested against measurement."], "values": {"unscreened_plasma_energy_of_free_electrons_eV": 3.93, "least_unscreened_plasma_energy_over_polarisations_eV": 3.1, "polarisation_of_plasmon_and_onset": "in the direction in which the crystal conducts best", "lowest_plasmon_eV": 12.46, "interband_onset_eV": null, "reflectance_percent": {"450 nm": 50, "550 nm": 51, "633 nm": 61, "650 nm": 62}, "permittivity_at_633_nm": {"ε1": -5.5, "ε2": 14}, "interband_ε2": {"0.5 eV": 54, "0.75 eV": 50, "1 eV": 40, "1.25 eV": 23, "1.5 eV": 20, "2 eV": 13, "3 eV": 9.3, "5 eV": 5.6}, "plasmonic_quality_−ε1/ε2_at_633_nm": 0.4, "colour_CIELAB": {"L*": 78, "a*": 6, "b*": 3, "C*": 7}, "sunlight_absorbed_by_an_opaque_piece_percent": 39, "daylight_through_a_10_nm_film_percent": 34, "width_of_hyperbolic_range_eV": 0.0, "absorption_of_a_small_sphere_in_water_um2_per_um3": {"400 to 700 nm": 22, "700 to 1350 nm": 5.5}, "mean_interband_ε2_from_800_to_2500_nm": 36}, "structure": {"cell": {"a": 17.024, "b": 4.417, "c": 5.236, "beta": 100}, "sites": [["Ca", "2a", 0, 0, 0], ["Ca", "4i", 0.1526, 0, 0.5826], ["Cu", "4i", 0.2261, 0, 0.1056], ["Sn", "2d", 0, 0.5, 0.5], ["Sn", "4i", 0.3572, 0, 0.9023]], "relaxed_in": "r²SCAN", "starting_structure": "a calculated one from the Alexandria database"}, "ground_state": {"method": "r²SCAN", "program": "dft", "energy_above_hull_meV_per_atom": 94, "magnetic_order": "none"}, "notes_on_the_results": {"notes": ["The free electrons' plasma energy is 3.93 eV (4.9 at 43° from a, 3.5 along b and 3.1 at 33° from c). The plasmon is given for light polarised in the direction in which the crystal conducts best. With the transitions between bands, the lowest plasmon lies at 12.46 eV, where that polarisation's ε₁ rises through zero and ε₂, with the free electrons' part, is 0.43.", "For light polarised in the direction in which the crystal conducts best, the ε₂ of the transitions between bands is already over 1 at 0.3 eV, the lowest energy that is looked at, so no onset is given. A clear window, in which it stays under 1 just above the plasmon, is looked for only where the plasmon lies under 5 eV.", "At 633 nm, by axis, ε is −12 + 14i at 26° from c, −8.5 + 8.6i at 36° from a and 4.2 + 18i along b. Depending on the polarisation, the reflectance runs from 48 to 68%, a contrast of 20 points.", "The absorption of a small sphere of it in water has no strong, clear peak between 0.5 and 5 eV, but rises to 94 μm² per μm³ by 5 eV. The sphere's plasmon needs ε₁ near −3.5 and a small ε₂.", "From 1.33 eV to 3.06 eV, ε₁ is negative for one polarisation and positive for another, and that is the widest of several such stretches. But to count as hyperbolic it has to be larger in size than ε₂ in both, and no such range is 0.05 eV wide. Within that stretch it comes nearest at 1.72 eV, where ε is −13 + 15i nearly perpendicular to the bc plane and 6.2 + 15i along b.", "The remaining notes are on the crystal's structure and ground state.", "Another structure of this formula, one from Alexandria in space group Cmcm, lies 81 meV per atom below the crystal."]}, "run_times": {"this_property": ["r²SCAN single point with independent-particle optics (8 atoms, 336 k-points, 168-point k-mesh for the optics, 126 bands, k·p interpolation between the k-points): 93 s on 4 vCPUs (AMD EPYC)."]}}